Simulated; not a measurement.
{"formula": "Er5Ni3Al3Ge4", "space_group": "Pmmn", "property": "electric field gradients and quadrupole couplings", "method": {"name": "r²SCAN", "program": "our DFT code", "known_error": "In our tests on 74 crystals, 83 quadrupole couplings of various elements lay typically 10% from the measured ones, and within 25% four times in five, though small ones can be far off."}, "notes": ["The gradients are for atoms at rest. Vzz is the tensor's principal value of largest size. A coupling is the size of eQVzz/h, for the isotope's tabulated quadrupole moment Q (Stone, IAEA, INDC(NDS)-0833, 2021). A site's number counts its element's sites in the structure's order.", "In our tests on five metals of lanthanides with 4f in the core, each relaxed in both codes, our DFT code's and VASP's gradients at atoms other than the lanthanide and Pt differed by up to a quarter, and small ones and their asymmetries by more.", "Any hyperfine field from the 4f moments of Er is left out.", "The remaining notes are on the crystal's structure and ground state.", "Er is calculated as trivalent, with its 4f electrons held in the core, so their moment and levels are left out. Its PAW file is pslibrary's, regenerated with an added f projector that was set by agreement with VASP."], "caution": "Some of these results are doubtful; see the notes after them.", "values": {"sites": {"Er1": {"Vzz_1e21_V_per_m2": null}, "Er2": {"Vzz_1e21_V_per_m2": null}, "Er3": {"Vzz_1e21_V_per_m2": null}, "Ni1": {"Vzz_1e21_V_per_m2": 2.55, "asymmetry": 0.67, "isotope": "61Ni", "quadrupole_coupling_size_MHz": 9.99, "highest_NQR_line_MHz": 5.36}, "Ni2": {"Vzz_1e21_V_per_m2": -2.66, "asymmetry": 0.86, "isotope": "61Ni", "quadrupole_coupling_size_MHz": 10.4, "highest_NQR_line_MHz": 5.82}, "Al1": {"Vzz_1e21_V_per_m2": -1.32, "asymmetry": 0.11, "Vzz_axis": "along a", "isotope": "27Al", "quadrupole_coupling_size_MHz": 4.69, "highest_NQR_line_MHz": 1.4}, "Al2": {"Vzz_1e21_V_per_m2": -1.85, "asymmetry": 0.4, "Vzz_axis": "along a", "isotope": "27Al", "quadrupole_coupling_size_MHz": 6.56, "highest_NQR_line_MHz": 1.91}, "Ge1": {"Vzz_1e21_V_per_m2": 8.8, "asymmetry": 0.14, "isotope": "73Ge", "quadrupole_coupling_size_MHz": 41.7, "highest_NQR_line_MHz": 6.94}, "Ge2": {"Vzz_1e21_V_per_m2": -8.91, "asymmetry": 0.64, "isotope": "73Ge", "quadrupole_coupling_size_MHz": 42.2, "highest_NQR_line_MHz": 6.8}}}, "structure": {"origin_choice": 2, "cell": {"a": 4.155, "b": 18.991, "c": 6.829}, "sites": [["Er", "2a", 0.25, 0.25, 0.1117], ["Er", "4e", 0.25, 0.0707, 0.9984], ["Er", "4e", 0.25, 0.1187, 0.4939], ["Ni", "2a", 0.25, 0.25, 0.7036], ["Ni", "4e", 0.25, 0.5259, 0.6698], ["Al", "2b", 0.25, 0.75, 0.5287], ["Al", "4e", 0.25, 0.6782, 0.1859], ["Ge", "4e", 0.25, 0.5384, 0.2996], ["Ge", "4e", 0.25, 0.6459, 0.7918]], "relaxed_in": "r²SCAN", "starting_structure": "a measured one from the Crystallography Open Database"}, "ground_state": {"method": "r²SCAN", "program": "our DFT code", "energy_above_hull_meV_per_atom": 10, "magnetic_order_without_4f_moments": "none"}, "notes_on_the_results": {"notes": ["In 10²¹ V/m², Vzz comes out as −6.81 (asymmetry 0.40) at Er1, −10.4 (asymmetry 0.72) at Er2 and −2.73 (asymmetry 0.87) at Er3. That isn't given as a value, since the 4f electrons are frozen as a round shell, which leaves out their own gradient.", "By Löwdin's projections, Al1's p orbital along the axis of Vzz holds 0.92 electrons, and the two across it 0.71 each on average; Al2's p orbital along the axis of Vzz holds 0.93 electrons, and the two across it 0.71 each on average. These counts move charge from anions to cations, so they compare only between sites with like neighbours, and to about 0.03 electron. In our tests such counts followed large changes of a gradient, but not always those of about 10%.", "The gradient at Ni1 and Ni2 is less sure than the known error says. In our repeats of gradients over 0.3 × 10²¹ V/m² that passed our other checks, our DFT code's and VASP's sizes differed by over a quarter at 17 of 48 sites of Ni and 12 of 44 of Ir, against 4% of all others.", "At Ni1, Ni2, Ge1 and Ge2, a coarser mesh of k-points may change the gradient by up to a quarter, or by 0.04 × 10²¹ V/m² where it is small.", "Where the asymmetry is near 1, Vzz's sign and axis say little."]}, "run_times": {"this_property": ["Our DFT code, r²SCAN single point with electric field gradients, 2 runs (30 atoms): 35 s (108 k-points) and 44 s (180 k-points) on 16 vCPUs (AMD EPYC).", "Our DFT code, r²SCAN single point (30 atoms, 180 k-points): 94 s on 16 vCPUs (AMD EPYC).", "Together these used 46 vCPU-minutes."]}}